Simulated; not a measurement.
{"formula": "Zr3Ni3PdAs4", "space_group": "Pm", "property": "Bader charges", "method": {"name": "r²SCAN, with Bader's analysis of the density", "program": "our DFT code", "known_error": "In our tests on over 100 crystals, our DFT code's and VASP's mean charges of an element differed by 0.01 e in the median, and by about 0.3 e at most, in perchlorates, where our DFT code's match a calculation with all the electrons."}, "notes": ["Sites are numbered by element in the order of the structure's list, and are given only where an element's atoms differ by 0.05 e or more.", "A Bader charge is not an oxidation state: in a salt it's usually smaller, and in an alloy it also counts how the atoms share the space.", "Our own script averages the atoms' charges, and gives any maximum of the density on a bond between two like atoms of a non-metal or metalloid to those atoms.", "Electrons between the atoms, as in an electride, count as an atom's unless the density has a maximum there."], "values": {"mean_charges_e": {"Zr": 1.63, "Ni": -0.21, "Pd": -0.43, "As": -0.96}, "charges_of_unlike_sites_e": {"Zr1": 1.62, "Zr2": 1.59, "Zr3": 1.68, "As1": -0.91, "As2": -0.76, "As3": -1.02, "As4": -1.13}, "mean_basin_volumes_Å3": {"Zr": 13.8, "Ni": 13.2, "Pd": 19.1, "As": 21.1}}, "structure": {"cell": {"a": 6.557, "b": 3.839, "c": 7.324, "beta": 90.05}, "sites": [["Zr", "1a", 0, 0, 0], ["Zr", "1a", 0.4876, 0, 0.8721], ["Zr", "1b", 0.5438, 0.5, 0.4891], ["Ni", "1a", 0.3938, 0, 0.2409], ["Ni", "1b", 0.1793, 0.5, 0.7426], ["Ni", "1b", 0.6421, 0.5, 0.1228], ["Pd", "1a", 0.8773, 0, 0.6106], ["As", "1a", 0.2579, 0, 0.5534], ["As", "1a", 0.7655, 0, 0.2872], ["As", "1b", 0.2753, 0.5, 0.0799], ["As", "1b", 0.7806, 0.5, 0.8163]], "relaxed_in": "r²SCAN", "starting_structure": "a calculated one from the Open Quantum Materials Database"}, "ground_state": {"method": "r²SCAN", "program": "our DFT code", "energy_above_hull_meV_per_atom": 41, "magnetic_order": "none"}, "run_times": {"this_property": ["Our DFT code, r²SCAN single point with Bader charges (11 atoms, 480 k-points): 33 s on 16 vCPUs (AMD EPYC)."]}}